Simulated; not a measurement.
{"formula": "Bi2AsS2", "space_group": "C2/m", "property": "infrared spectrum", "method": {"name": "r²SCAN+rVV10, from the harmonic vibrations at Γ and the Born charges, with the response to a field in r²SCAN", "program": "dft", "known_error": "In our tests of r²SCAN on 200 measured infrared and Raman lines of 41 crystals, half of the frequencies were within 1.6% and nine in ten within 7%, soft ones worst, but no intensity was compared with a measurement."}, "notes": ["By symmetry, the optical modes are 10Ag + 5Bg, seen in Raman spectra alone; and 4Au + 8Bu, seen in infrared spectra alone.", "Only a few kinds of bond are examined in naming a mode's motion, so it may also stretch others.", "The lines are at their harmonic, transverse frequencies. Stability away from Γ wasn't calculated. Intensities are areas, averaged over directions and for a mole of the formula as it's written. A relative one has the largest as 100, and is null where symmetry forbids the line. Brackets give the direction of the field that is absorbed. Only the main shares of the kinetic energy are given.", "The remaining notes are on the crystal's structure and ground state.", "Without spin–orbit coupling, the gap in r²SCAN+rVV10 of a compound of Pb, Bi or Po can be far wider than the real one, as it is in PbTe and Bi₂Te₃.", "With spin–orbit coupling a gap in r²SCAN+rVV10 is usually too narrow, so it needn't be nearer the real one than the gap without."], "caution": "Some of these results are doubtful; see the notes after them.", "values": {"infrared_active_lines": 12, "strongest_line_cm-1": 109, "its_intensity_km_per_mol": 1052, "total_intensity_km_per_mol": 2927, "highest_polar_longitudinal_frequency_cm-1": 302, "lines": [{"frequency_cm-1": 32, "symmetry": "Au (∥ b)", "relative_intensity": 3, "raman_active": false, "kinetic_energy": "Bi 88%"}, {"frequency_cm-1": 36, "symmetry": "Bg", "relative_intensity": null, "raman_active": true, "kinetic_energy": "Bi 98%"}, {"frequency_cm-1": 43, "symmetry": "Bu (⊥ b)", "relative_intensity": 0, "raman_active": false, "kinetic_energy": "Bi 76%, As 16%"}, {"frequency_cm-1": 46, "symmetry": "Bg", "relative_intensity": null, "raman_active": true, "kinetic_energy": "Bi 83%, As 17%"}, {"frequency_cm-1": 47, "symmetry": "Ag", "relative_intensity": null, "raman_active": true, "kinetic_energy": "Bi 91%"}, {"frequency_cm-1": 60, "symmetry": "Bu (⊥ b)", "relative_intensity": 8, "raman_active": false, "kinetic_energy": "Bi 79%, S 18%"}, {"frequency_cm-1": 74, "symmetry": "Ag", "relative_intensity": null, "raman_active": true, "kinetic_energy": "Bi 87%"}, {"frequency_cm-1": 80, "symmetry": "Ag", "relative_intensity": null, "raman_active": true, "kinetic_energy": "Bi 88%"}, {"frequency_cm-1": 89, "symmetry": "Ag", "relative_intensity": null, "raman_active": true, "kinetic_energy": "Bi 90%"}, {"frequency_cm-1": 90, "symmetry": "Bu (⊥ b)", "relative_intensity": 11, "raman_active": false, "kinetic_energy": "As 76%, Bi 22%"}, {"frequency_cm-1": 109, "symmetry": "Au (∥ b)", "relative_intensity": 100, "raman_active": false, "kinetic_energy": "S 87%", "motion": "stretches Bi–S"}, {"frequency_cm-1": 166, "symmetry": "Bg", "relative_intensity": null, "raman_active": true, "kinetic_energy": "S 100%", "motion": "stretches Bi–S"}, {"frequency_cm-1": 167, "symmetry": "Au (∥ b)", "relative_intensity": 1, "raman_active": false, "kinetic_energy": "As 75%, Bi 24%"}, {"frequency_cm-1": 171, "symmetry": "Ag", "relative_intensity": null, "raman_active": true, "kinetic_energy": "S 95%", "motion": "stretches Bi–S"}, {"frequency_cm-1": 172, "symmetry": "Bu (⊥ b)", "relative_intensity": 58, "raman_active": false, "kinetic_energy": "S 57%, Bi 26%, As 17%", "motion": "stretches Bi–S"}, {"frequency_cm-1": 181, "symmetry": "Bg", "relative_intensity": null, "raman_active": true, "kinetic_energy": "As 82%, Bi 17%"}, {"frequency_cm-1": 192, "symmetry": "Ag", "relative_intensity": null, "raman_active": true, "kinetic_energy": "As 83%, Bi 16%"}, {"frequency_cm-1": 193, "symmetry": "Bu (⊥ b)", "relative_intensity": 4, "raman_active": false, "kinetic_energy": "As 58%, Bi 25%, S 17%"}, {"frequency_cm-1": 205, "symmetry": "Au (∥ b)", "relative_intensity": 7, "raman_active": false, "kinetic_energy": "S 99%", "motion": "stretches Bi–S"}, {"frequency_cm-1": 209, "symmetry": "Bu (⊥ b)", "relative_intensity": 17, "raman_active": false, "kinetic_energy": "S 93%", "motion": "stretches Bi–S"}, {"frequency_cm-1": 209, "symmetry": "Bg", "relative_intensity": null, "raman_active": true, "kinetic_energy": "S 97%", "motion": "stretches Bi–S"}, {"frequency_cm-1": 216, "symmetry": "Ag", "relative_intensity": null, "raman_active": true, "kinetic_energy": "S 87%", "motion": "stretches Bi–S"}, {"frequency_cm-1": 251, "symmetry": "Bu (⊥ b)", "relative_intensity": 26, "raman_active": false, "kinetic_energy": "S 93%", "motion": "stretches Bi–S"}, {"frequency_cm-1": 259, "symmetry": "Ag", "relative_intensity": null, "raman_active": true, "kinetic_energy": "As 97%", "motion": "stretches As–As"}, {"frequency_cm-1": 273, "symmetry": "Ag", "relative_intensity": null, "raman_active": true, "kinetic_energy": "S 94%", "motion": "stretches Bi–S"}, {"frequency_cm-1": 276, "symmetry": "Bu (⊥ b)", "relative_intensity": 43, "raman_active": false, "kinetic_energy": "S 90%", "motion": "stretches Bi–S"}, {"frequency_cm-1": 290, "symmetry": "Ag", "relative_intensity": null, "raman_active": true, "kinetic_energy": "S 94%", "motion": "stretches Bi–S"}]}, "structure": {"cell": {"a": 10.841, "b": 4.057, "c": 12.699, "beta": 112.94}, "sites": [["Bi", "4i", 0.087, 0, 0.3975], ["Bi", "4i", 0.2736, 0, 0.8331], ["As", "4i", 0.1152, 0, 0.0088], ["S", "4i", 0.3317, 0, 0.4211], ["S", "4i", 0.4737, 0, 0.7634]], "relaxed_in": "r²SCAN+rVV10", "starting_structure": "a calculated one, made by putting other elements into a structure from the Materials Project or the Crystallography Open Database and relaxing it with the learned potential PET-OMat"}, "ground_state": {"method": "r²SCAN+rVV10", "program": "dft", "energy_above_hull_meV_per_atom": 15, "magnetic_order": "none"}, "notes_on_the_results": {"notes": ["The Born charges, as means over directions and each element's atoms, are 4.00 for Bi, −1.00 for As and −3.50 for S. A line's dipole needn't follow from the mean Born charges, since their principal values run from 1.53 to 6.63 for Bi, from −1.36 to −0.48 for As and from −4.32 to −2.23 for S.", "Spin–orbit coupling closes the gap in r²SCAN+rVV10, so these values, which leave it out, may be far off."]}, "run_times": {"this_property": ["r²SCAN+rVV10 finite-difference Γ-point phonons with their ground state (10 atoms, 180 k-points): 1.9 min on 16 vCPUs (AMD EPYC).", "r²SCAN DFPT permittivity and Born charges with their ground state (10 atoms, 180 k-points, further k-points of its own for the field's response): 2.2 min on 16 vCPUs (AMD EPYC).", "Together these used 66 vCPU-minutes."]}}